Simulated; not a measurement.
{"series": "Loss of X from WCl3X3 as a radical, in the gas", "what_changes": "the ligand X", "about": "These values are gathered from the members' own records, and the series may have further members that aren't given here. A pair of members is compared in the methods that have both. The methods disagree on it if two put it in opposite orders, each by more than any stated margin, and it's otherwise too close to tell if one is within that margin. Signs are counted likewise. A percentage is null where the mean size is within the margin. Agreement between methods doesn't show that they're right.", "quantities": [{"quantity": "the reaction's enthalpy at 298 K, in kJ/mol", "methods_and_checks": ["Single points, in Gaussian bases, on PBE0-D3(BJ) structures, with shared vibrational and spin–orbit terms. CCSD(T) is in a triple-zeta basis, with MP2's correction to quadruple zeta. A member may never have been made. The check that follows covers only the members that are marked as within it. On 30 measured transition metals' bond enthalpies (nearly all to F, Cl or methyl, and none of them to Zr or Hf), ωB97M-V is off by a mean of 18 kJ/mol (4.8%), and passes the marks that were set beforehand."], "members": [{"member": "WF3Cl3 (X = F)", "note": "It's within the check.", "ωB97M-V": 379.1, "PBE0-D3(BJ)": 388.3, "r²SCAN-D4": 430.5, "ωB97M(2)": 394.7, "CCSD(T)": 392.4}, {"member": "WCl3(NH2)3 (X = NH2, amido)", "ωB97M-V": 195.6, "PBE0-D3(BJ)": 207.3, "r²SCAN-D4": 217.8, "ωB97M(2)": 223.2, "CCSD(T)": 220.2}, {"member": "WCl3(NMe2)3 (X = NMe2, dimethylamido)", "note": "ωB97M-V's reaction energy is 43 kJ/mol below CCSD(T)'s 239 (both electronic), so the main value is unsure.", "ωB97M-V": 183.6, "PBE0-D3(BJ)": 186.9, "r²SCAN-D4": 206.0, "ωB97M(2)": 226.2, "CCSD(T)": 226.3}, {"member": "WCl3(OH)3 (X = OH, hydroxo)", "ωB97M-V": 277.2, "PBE0-D3(BJ)": 287.7, "r²SCAN-D4": 315.3, "ωB97M(2)": 299.0, "CCSD(T)": 295.2}, {"member": "WCl3(OiPr)3 (X = OiPr, isopropoxo)", "ωB97M-V": 281.6, "PBE0-D3(BJ)": 287.7, "r²SCAN-D4": 310.3, "ωB97M(2)": 316.4}], "agreement": {"margin": 4.0, "all methods": {"on_each_member's_sign": {"agree": 5, "disagree": 0}, "on_each_pair's_order": {"agree": 8, "disagree": 2}}, "PBE0-D3(BJ) against ωB97M-V": {"on_each_member's_sign": {"agree": 5, "disagree": 0}, "on_each_pair's_order": {"agree": 9, "disagree": 0, "too_close_to_tell": 1}, "mean_difference": 8.16, "mean_absolute_difference_as_percent_of_the_mean_size": 3.1, "mean_absolute_difference_in_changes_between_members_as_percent_of_their_mean_size": 4.4}, "r²SCAN-D4 against ωB97M-V": {"on_each_member's_sign": {"agree": 5, "disagree": 0}, "on_each_pair's_order": {"agree": 9, "disagree": 1}, "mean_difference": 32.6, "mean_absolute_difference_as_percent_of_the_mean_size": 12.4, "mean_absolute_difference_in_changes_between_members_as_percent_of_their_mean_size": 15.5}, "ωB97M(2) against ωB97M-V": {"on_each_member's_sign": {"agree": 5, "disagree": 0}, "on_each_pair's_order": {"agree": 9, "disagree": 0, "too_close_to_tell": 1}, "mean_difference": 28.5, "mean_absolute_difference_as_percent_of_the_mean_size": 10.8, "mean_absolute_difference_in_changes_between_members_as_percent_of_their_mean_size": 14.0}, "CCSD(T) against ωB97M-V": {"on_each_member's_sign": {"agree": 4, "disagree": 0}, "on_each_pair's_order": {"agree": 5, "disagree": 1}, "mean_difference": 24.6, "mean_absolute_difference_as_percent_of_the_mean_size": 9.5, "mean_absolute_difference_in_changes_between_members_as_percent_of_their_mean_size": 14.2}}}, {"quantity": "the length of the bond that breaks, in Å", "methods_and_checks": ["Relaxed in PBE0-D3(BJ), in the DFT code. On 33 measured gas-phase bond lengths, PBE0-D3(BJ) is off by a mean of 0.009 Å (0.5%), and passes the marks that were set beforehand."], "members": [{"member": "WF3Cl3 (X = F)", "PBE0-D3(BJ)": 1.846}, {"member": "WCl3(NH2)3 (X = NH2, amido)", "PBE0-D3(BJ)": 1.935}, {"member": "WCl3(NMe2)3 (X = NMe2, dimethylamido)", "PBE0-D3(BJ)": 1.968}, {"member": "WCl3(OH)3 (X = OH, hydroxo)", "PBE0-D3(BJ)": 1.856}, {"member": "WCl3(OiPr)3 (X = OiPr, isopropoxo)", "PBE0-D3(BJ)": 1.84}]}]}